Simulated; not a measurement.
{"formula": "AgCuGa2Se4", "space_group": "I-4", "property": "point defect", "of": {"defect": "Cu on Ga's site", "site": ["Ga", "2d", 0, 0.5, 0.75]}, "method": {"name": "r²SCAN supercell at one k-point, searched from several starting structures in PBEsol, corrected for its size, and set against HSE06's band edges", "program": "VASP 6.6.1, with our DFT code for the band edges and the permittivity, and pydefect 0.10.1 for the correction"}, "notes": ["The remaining notes are on the crystal's structure and ground state.", "r²SCAN puts Cu's and Ag's filled d levels too high, so such a compound's gap is typically 0.6 to 1.1 eV too narrow, and can close."], "caution": "Some of these results are doubtful; see the notes after them.", "values": {"host_band_gap_eV": 1.31, "stable_charges": [0, -1, -2], "further_charges_may_be_stable": true, "transition_levels": [{"charges": "0/-1", "above_valence_band_eV": null, "below_conduction_band_eV": null}, {"charges": "-1/-2", "above_valence_band_eV": 1.12, "below_conduction_band_eV": 0.18}], "formation_energy_with_fermi_level_at_valence_band_top_eV": {"0": null, "-1": 1.03, "-2": 2.15}, "formation_energy_with_fermi_level_in_mid_gap_eV": 0.38, "growth_for_these_energies": {"favours_the_defect": "most", "chemical_potentials_from_elements_at_0_K_eV": {"Cu": -0.21, "Ga": -1.56}, "in_equilibrium_with": ["the phases into which the crystal would decompose, in its place", "solid CuGaSe₂ from the Materials Project", "solid Cu₂GaSe₃ from OQMD"]}, "opposite_growth": {"chemical_potentials_from_elements_at_0_K_eV": {"Cu": -0.13, "Ga": -0.6}, "in_equilibrium_with": ["the phases into which the crystal would decompose, in its place", "solid CuGaSe₂ from the Materials Project", "solid GaSe from the Materials Project"], "adds_to_formation_energy_eV": 0.87}, "unpaired_electrons": {"0": 2, "-1": 1, "-2": 0}}, "structure": {"cell": {"a": 5.785, "c": 11.144}, "sites": [["Ag", "2a", 0, 0, 0], ["Cu", "2c", 0, 0.5, 0.25], ["Ga", "2b", 0, 0, 0.5], ["Ga", "2d", 0, 0.5, 0.75], ["Se", "8g", 0.2352, 0.2361, 0.3682]], "relaxed_in": "r²SCAN", "starting_structure": "a calculated one from the Materials Project"}, "ground_state": {"method": "r²SCAN", "program": "our DFT code", "energy_above_hull_meV_per_atom": 11, "magnetic_order": "none"}, "notes_on_the_results": {"notes": ["Charges from +2 to −4 were calculated, in a supercell of 48 atoms whose images lie 10.7 Å apart. There, at one mean-value k-point, away from Γ, VASP relaxed 22 defect structures with PBEsol, and then, with r²SCAN, the best at each charge that the defect held. A relaxation stops, often at its first step in the second functional, once it is predicted to gain under 4 meV more in the first or 8 meV in the second, and that gain is counted. One that runs out of steps may have up to 50 meV left. The size correction (after Kumagai and Oba) uses a static permittivity of 11.4 to 11.9 by axis. Of two sites it is on the one that is lowest at a charge of −2, by 0.05 eV in PBEsol. Its other charges were started only there, and on another site its levels may differ.", "Aligned by the mean electrostatic potential, HSE06's valence-band top lies 0.52 eV below r²SCAN's, and its conduction-band bottom 0.22 eV above r²SCAN's, whose gap is 0.56 eV with the supercell's settings. Unless it is said below, a deep level stays put while those edges move, so its depth changes by that edge's shift.", "At a charge of 0 the hole has a wide orbital made of the band's own states, so that hole's energy is counted from the valence-band top, and moves with it from r²SCAN to HSE06. It isn't clear whether one of its orbitals shifts with a band edge from r²SCAN to HSE06, which leaves its acceptor level (between 0.18 and 0.70 eV above the valence-band top) unsettled.", "At a charge of −2, it has 4 Se at 2.40 Å, where Ga had 4 Se at 2.44 Å. At a charge of −1, with one unpaired electron and 33% of the atoms' spin on one Cu and one Se, it has 4 Se at 2.41 Å, where Ga had 4 Se at 2.44 Å. At a charge of 0, with two unpaired electrons, it has 4 Se at 2.41 Å, where Ga had 4 Se at 2.44 Å.", "These energies put the crystal 11 meV per atom above its competing phases of other formulas, which is within the functional's error, so it is taken as level with them, which narrows the chemical potentials' range or fixes them.", "The following capture's numbers are only for information, and aren't settled, since its level may in truth be shallow. At a charge of −2 the defect can capture a hole from the valence-band top, which frees 1.12 eV. The atoms then move, by 1.1 amu^½ Å in mass-weighted distance, and give 0.06 eV to phonons, so the emission peaks at 1.06 eV. Of that relaxation, 0.04 eV is the correction for the cell's size, mostly for the ions' polarisation beyond it. The motion and its forces are only those within the cell. They relax too little within the cell for the phonons' energy to be told from noise, but by a classical estimate the band is 0.13 eV wide at half its height at 300 K. As it came, that energy is 23 meV, for a Huang–Rhys factor of 2.7, which is only for information. The two states' parabolas cross 4.4 eV up, which is the classical barrier to capture without light. Any error in HSE06's gap passes into these energies.", "Where Cu has a partly filled d or f shell, its levels are less sure, since r²SCAN misplaces such a shell. That near the conduction-band bottom, and at so high a charge, (−1/−2) may not lie in the gap at all, given the error of the correction for the cell's size.", "These numbers aren't settled, and are only for information. With the Fermi level at the valence-band top, the formation energy came out at 0.85 eV at a charge of 0. Counted from the valence-band top, the runs put the level (0/−1) at 0.18 eV.", "With the Fermi level at the valence-band top, the formation energy is 2.09 eV at a charge of +2 and 1.09 eV at +1. By these runs those charges are never stable, and in a larger cell the defect may not keep them.", "With the Fermi level less than 0.28 eV below the conduction-band bottom its energy is below zero, so it would form until it had pushed the Fermi level back.", "The level (−1/−2) lies inside r²SCAN's own conduction band, and would leave the gap if it moved with that edge to HSE06's. The depth of the level (−1/−2) is nearly all the valence-band top's move to HSE06's and the size correction, so it may in truth be shallow. Each charge's spin was chosen at a k-point that splits degenerate levels, and in PBEsol unless another came close there, so a higher one may be the true one. Only the nearest neighbours are listed, so longer bonds may be left out."], "on_the_method": {"known_error": "This sort of defect wasn't checked systematically, but donors' levels deeper than 0.1 eV were 0.4 eV from measured ones on average, and anion vacancies' 0.6 eV; formation energies were 0.5 eV off for Schottky and Frenkel pairs, nearly all in halides, and a like calculation of neutral oxygen vacancies was 0.8 eV off."}}, "run_times": {"this_property": ["Our DFT code, r²SCAN single point (8 atoms, 4×4×4 k-mesh): 13 s on 4 vCPUs (Intel Xeon).", "Our DFT code, HSE06 single point with band energies (8 atoms, 75 k-points, bands at 1 k-point): 63 s on 16 vCPUs (Intel Xeon).", "Our DFT code, r²SCAN single point with band energies (8 atoms, 5×5×5 k-mesh, bands at 4 k-points): 13 s on 4 vCPUs (Intel Xeon).", "Our DFT code, r²SCAN DFPT Γ-point phonons, permittivity and Born charges with their ground state (8 atoms, 200 k-points, further k-points of its own for the field's response): 2.5 min on 16 vCPUs (AMD EPYC).", "pydefect, finite-size charge corrections, 31 runs: 1 to 5 s each on 4 vCPUs (AMD EPYC), summing to 76 s.", "Its runs, timed or not, include those on the perfect crystal, and any on an element, but not those behind its hull of competing phases."]}}